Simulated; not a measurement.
{"material": "amorphous SiO₂/largely crystalline HfO₂ with an oxide layer of 50% In and 50% Li", "family": "dipole layers between amorphous silica and largely crystalline hafnia", "design": {"dopant": "Li", "codopant": "In", "share": 50}, "added_cations_1e14_per_cm2": {"In": 3.63, "Li": 3.63}, "method": "Learned potentials made this structure. NEP89 quenched the two films, and PET-MAD relaxed them, and then, with every mass set to 25 u, melted the middle of the stack at 5000 K, held it at 3200 K for 4.5 ps, cooled it to 1400 K in 9 ps and then to 100 K, and relaxed it. r²SCAN at 500 eV (PAW, Γ point, dipole correction) then relaxed it for up to 12 steps, towards 0.12 eV/Å. Atoms tagged 0 stayed where the potentials put them, and those tagged 2 moved as one body. The undoped stacks' and crystalline oxides' values were calculated beforehand in the DFT code, with the same PAW files. A threshold shift is the vacuum step of a blank, which is the same stack with a layer of HfO₂, less this stack's.", "check_against_measurements": "This method missed its check: for six elements, differences between mean shifts were 0.32 V off, where 0.25 was allowed and predicting no change gives 0.44. That supports a large change's direction, and not its size. The other quantities are unchecked. No measured shift was compared for In. No measured shift was compared for Li.", "limits": "There is no silicon channel, gate metal or fixed charge, and the layer was put at the interface by hand. The potentials have no explicit long-range electrostatics. PET-MAD's energies favour large dipoles more than r²SCAN's do, so it probably exaggerates differences between layers. The slab's free faces can set its gap. The melt's height is fixed by an assumed volume for each oxide, which the added thickness mostly repeats.", "note": "This is one small glass. Its step scatters from glass to glass by 0.6 to 1.2 V, depending on the layer, so only the mean of many is a prediction. A state's shares are as the DFT code divides it among the atoms, and another division would give other shares.", "zero_of_the_shifts": "The blank only adds HfO₂ to HfO₂, which should shift nothing, yet its vacuum step lies 0.26 ± 0.05 V from that of the stack with no layer, for an unknown cause. So the zero of these shifts is unsure by about that much, and those from the blank were mostly more negative than the measured ones.", "threshold_shift_of_all_cells_V": {"mean": -0.662, "standard_error": 0.074, "cells": 127, "mean_from_the_stack_with_no_layer": -0.394}, "r2SCAN": {"vacuum_step_hafnia_less_silica_eV": -0.484, "slab_gap_eV": 3.291, "highest_filled_state_shares": {"Si": 0.0, "O": 0.94, "Hf": 0.04, "In": 0.01, "Li": 0.01}, "lowest_empty_state_shares": {"Si": 0.01, "O": 0.53, "Hf": 0.16, "In": 0.28, "Li": 0.02}, "threshold_shift_V": -1.143, "largest_force_left_eV_per_angstrom": 0.071, "dopants": {"In": {"effective_coordination_number": 4.95, "oxygen_bond_angstrom": 2.141, "share_of_its_oxygens_on_Si": 0.18, "share_of_its_oxygens_on_Hf": 0.82}, "Li": {"effective_coordination_number": 3.41, "oxygen_bond_angstrom": 2.001, "share_of_its_oxygens_on_Si": 0.43, "share_of_its_oxygens_on_Hf": 0.86}}, "Si_O_Si_bridges": 42, "oxygens_on_one_Si": 12, "O_O_bonds": 0}, "structure_from_the_learned_potentials": {"cell_angstrom": [10.5, 10.5, 28.0], "elements": "Si Si O O Si O O Si O Si Si Si O O O O Si Si O O O O Si O O O O O Si O Si O O O O O Si O Si O Si O O O O O O O O O Si O Si Si Si Si O Si O O O O O Si Si O O O O O O Si O O O O O O Hf O O O O O Hf O O Hf O Hf O O Hf O O O Hf Hf O Hf Hf O O Hf O O O O Hf Hf O Hf Hf Hf O O O O Hf O O O O O O O Hf O Hf Hf O O Hf O O O O Hf Hf Hf O Hf O O O In In Li O Li O In O Li In Li O O O O", "tags": "1001111011100101110100101010010110101001110001111110100011100001001110101122122121122222211111211212222112122221212111122211111121222121212111221111111111111111", "positions_angstrom": [[8.414, 5.893, 15.989], [10.06, 7.42, 6.146], [2.42, 7.739, 7.284], [3.48, 8.095, 9.611], [1.637, 1.283, 14.315], [0.743, 3.409, 9.379], [6.436, 5.714, 9.969], [6.4, 3.985, 6.692], [4.035, 1.838, 12.338], [0.25, 0.946, 11.583], [7.969, 2.224, 11.313], [7.18, 6.887, 5.839], [9.618, 8.591, 7.198], [3.805, 9.628, 11.75], [2.889, 2.609, 8.208], [0.806, 9.139, 9.601], [1.072, 4.342, 10.697], [7.619, 4.768, 9.403], [6.654, 5.325, 5.75], [10.146, 4.726, 11.513], [2.307, 5.9, 5.488], [6.117, 7.909, 5.109], [5.083, 5.492, 10.824], [0.992, 3.598, 6.682], [4.191, 4.528, 9.795], [8.722, 7.001, 5.28], [9.696, 7.524, 11.029], [6.251, 1.048, 8.256], [8.091, 9.01, 7.562], [5.122, 4.7, 12.213], [3.432, 8.661, 8.134], [1.551, 0.877, 10.508], [1.491, 8.073, 12.126], [0.709, 1.144, 8.13], [7.669, 3.507, 10.394], [4.889, 4.062, 7.262], [10.011, 6.04, 10.506], [2.571, 5.163, 7.963], [4.986, 8.916, 5.734], [1.088, 5.892, 10.065], [1.464, 0.023, 9.052], [0.782, 0.616, 15.488], [0.806, 8.001, 5.242], [0.138, 6.085, 6.907], [6.625, 2.439, 6.111], [2.821, 0.121, 13.957], [7.075, 0.972, 10.763], [7.372, 6.058, 17.314], [9.536, 1.854, 11.077], [8.932, 5.688, 9.38], [4.501, 8.546, 10.768], [2.778, 10.134, 8.127], [0.368, 8.64, 11.119], [1.266, 2.675, 8.017], [3.678, 4.028, 8.328], [6.469, 0.862, 6.631], [4.807, 7.062, 11.382], [4.067, 0.32, 12.825], [8.411, 7.475, 15.527], [7.447, 4.266, 7.891], [7.717, 10.283, 6.575], [4.834, 8.659, 7.34], [3.55, 8.438, 5.047], [6.699, 0.044, 9.516], [1.484, 5.181, 6.737], [7.299, 7.582, 7.325], [2.247, 3.741, 11.576], [7.954, 9.618, 9.043], [7.51, 2.481, 12.833], [5.354, 0.035, 5.706], [5.649, 9.426, 10.039], [2.321, 7.546, 5.669], [7.754, 7.939, 19.242], [8.623, 10.354, 14.393], [3.634, 4.356, 22.902], [6.079, 7.85, 22.949], [7.823, 0.78, 19.285], [6.399, 6.099, 21.137], [7.516, 0.851, 21.417], [9.779, 5.472, 16.776], [3.678, 6.095, 20.941], [10.32, 4.438, 19.106], [10.288, 0.927, 19.066], [8.932, 9.598, 20.94], [7.516, 4.35, 21.423], [8.886, 7.851, 22.898], [3.632, 0.851, 22.892], [2.267, 7.848, 21.419], [6.074, 0.846, 22.942], [9.559, 9.247, 15.62], [8.226, 9.556, 17.164], [2.145, 6.044, 17.189], [9.223, 9.706, 18.917], [0.749, 7.978, 15.362], [8.88, 0.853, 22.894], [7.788, 4.346, 19.382], [1.98, 7.32, 13.889], [10.18, 6.098, 22.526], [2.507, 7.907, 19.239], [2.267, 4.35, 21.423], [4.932, 9.596, 22.521], [6.398, 2.601, 21.135], [1.152, 9.599, 21.139], [3.518, 3.785, 13.382], [2.403, 2.652, 14.597], [6.078, 4.346, 22.953], [4.888, 4.143, 17.931], [8.926, 2.604, 20.941], [4.929, 6.097, 22.529], [2.264, 0.85, 21.422], [3.677, 2.606, 20.943], [1.137, 4.269, 17.648], [7.519, 7.848, 21.423], [3.835, 2.532, 18.812], [1.148, 6.098, 21.132], [2.455, 2.639, 17.34], [2.75, 9.587, 17.057], [10.254, 7.584, 18.662], [1.166, 1.004, 17.584], [8.884, 4.356, 22.899], [3.68, 9.596, 20.937], [1.147, 2.599, 21.132], [2.452, 0.876, 19.259], [2.506, 5.486, 13.68], [2.512, 4.331, 19.275], [7.581, 2.724, 17.319], [8.907, 2.608, 18.769], [5.828, 1.977, 15.57], [10.179, 9.598, 22.528], [1.405, 7.908, 17.546], [0.829, 7.846, 22.949], [0.823, 0.85, 22.95], [4.929, 2.599, 22.528], [5.031, 7.663, 18.35], [0.827, 4.346, 22.949], [4.962, 0.962, 18.503], [3.636, 7.849, 22.891], [8.962, 5.936, 18.86], [10.178, 2.599, 22.526], [6.786, 8.058, 17.436], [5.791, 9.485, 16.524], [6.142, 3.751, 16.315], [6.403, 9.597, 21.129], [8.926, 6.101, 20.94], [0.797, 1.511, 12.961], [3.988, 9.62, 18.814], [7.003, 1.014, 14.239], [3.017, 2.226, 10.798], [5.34, 10.35, 13.704], [4.687, 6.219, 13.971], [0.184, 9.641, 17.379], [4.127, 9.597, 15.445], [10.433, 2.638, 17.278], [6.685, 4.186, 13.392], [3.829, 5.986, 18.735], [6.602, 0.934, 17.568], [4.896, 4.406, 14.752], [3.745, 7.836, 14.462], [7.614, 4.822, 15.1], [10.204, 9.947, 11.794]]}, "structure_after_r2SCAN": {"cell_angstrom": [10.5, 10.5, 28.0], "elements": "Si Si O O Si O O Si O Si Si Si O O O O Si Si O O O O Si O O O O O Si O Si O O O O O Si O Si O Si O O O O O O O O O Si O Si Si Si Si O Si O O O O O Si Si O O O O O O Si O O O O O O Hf O O O O O Hf O O Hf O Hf O O Hf O O O Hf Hf O Hf Hf O O Hf O O O O Hf Hf O Hf Hf Hf O O O O Hf O O O O O O O Hf O Hf Hf O O Hf O O O O Hf Hf Hf O Hf O O O In In Li O Li O In O Li In Li O O O O", "tags": "1001111011100101110100101010010110101001110001111110100011100001001110101122122121122222211111211212222112122221212111122211111121222121212111221111111111111111", "positions_angstrom": [[8.625, 5.811, 15.941], [10.06, 7.42, 6.146], [2.42, 7.739, 7.284], [3.486, 8.105, 9.612], [1.767, 1.235, 14.304], [0.754, 3.392, 9.387], [6.5, 5.694, 9.955], [6.4, 3.985, 6.692], [4.15, 1.81, 12.317], [0.295, 0.896, 11.596], [8.021, 2.197, 11.328], [7.18, 6.887, 5.839], [9.618, 8.591, 7.198], [3.894, 9.604, 11.765], [2.889, 2.609, 8.208], [0.808, 9.115, 9.57], [1.12, 4.294, 10.721], [7.674, 4.735, 9.405], [6.654, 5.325, 5.75], [10.2, 4.69, 11.536], [2.307, 5.9, 5.488], [6.117, 7.909, 5.109], [5.141, 5.478, 10.799], [0.992, 3.598, 6.682], [4.216, 4.544, 9.776], [8.722, 7.001, 5.28], [9.754, 7.476, 11.03], [6.251, 1.048, 8.256], [8.091, 9.01, 7.562], [5.212, 4.663, 12.169], [3.432, 8.661, 8.134], [1.576, 0.837, 10.498], [1.564, 8.073, 12.093], [0.709, 1.144, 8.13], [7.729, 3.474, 10.395], [4.889, 4.062, 7.262], [10.074, 5.993, 10.515], [2.571, 5.163, 7.963], [4.986, 8.916, 5.734], [1.155, 5.846, 10.095], [1.459, 0.011, 9.041], [0.938, 0.537, 15.477], [0.806, 8.001, 5.242], [0.138, 6.085, 6.907], [6.625, 2.439, 6.111], [2.986, 0.113, 13.967], [7.121, 0.959, 10.757], [7.589, 5.967, 17.269], [9.59, 1.825, 11.108], [9.006, 5.628, 9.379], [4.541, 8.532, 10.747], [2.778, 10.134, 8.127], [0.414, 8.608, 11.101], [1.266, 2.675, 8.017], [3.678, 4.028, 8.328], [6.469, 0.862, 6.631], [4.864, 7.046, 11.328], [4.212, 0.297, 12.825], [8.632, 7.399, 15.495], [7.447, 4.266, 7.891], [7.717, 10.283, 6.575], [4.834, 8.659, 7.34], [3.55, 8.438, 5.047], [6.723, 0.048, 9.511], [1.484, 5.181, 6.737], [7.299, 7.582, 7.325], [2.3, 3.677, 11.574], [7.977, 9.623, 9.038], [7.578, 2.44, 12.849], [5.354, 0.035, 5.706], [5.661, 9.43, 9.992], [2.321, 7.546, 5.669], [7.968, 7.858, 19.199], [8.799, 10.276, 14.374], [3.864, 4.272, 22.866], [6.309, 7.766, 22.913], [8.049, 0.7, 19.235], [6.629, 6.014, 21.101], [7.746, 0.766, 21.381], [9.992, 5.378, 16.72], [3.908, 6.011, 20.905], [10.556, 4.363, 19.058], [10.518, 0.834, 19.045], [9.162, 9.514, 20.904], [7.746, 4.265, 21.387], [9.116, 7.766, 22.862], [3.863, 0.767, 22.856], [2.497, 7.763, 21.383], [6.304, 0.762, 22.906], [9.772, 9.194, 15.597], [8.445, 9.472, 17.132], [2.367, 5.96, 17.143], [9.442, 9.62, 18.888], [0.96, 7.91, 15.326], [9.11, 0.768, 22.858], [8.017, 4.26, 19.338], [2.157, 7.313, 13.835], [10.41, 6.014, 22.49], [2.734, 7.819, 19.199], [2.497, 4.265, 21.387], [5.162, 9.512, 22.485], [6.628, 2.516, 21.099], [1.382, 9.515, 21.103], [3.659, 3.738, 13.366], [2.483, 2.638, 14.559], [6.308, 4.261, 22.917], [5.123, 4.05, 17.899], [9.156, 2.519, 20.905], [5.16, 6.013, 22.493], [2.494, 0.766, 21.386], [3.907, 2.522, 20.907], [1.37, 4.173, 17.601], [7.749, 7.764, 21.387], [4.066, 2.441, 18.783], [1.378, 6.014, 21.096], [2.689, 2.538, 17.303], [2.964, 9.524, 17.044], [10.482, 7.482, 18.631], [1.391, 0.908, 17.574], [9.114, 4.272, 22.863], [3.91, 9.512, 20.901], [1.377, 2.515, 21.096], [2.682, 0.796, 19.23], [2.713, 5.484, 13.638], [2.744, 4.248, 19.232], [7.83, 2.656, 17.25], [9.137, 2.516, 18.726], [5.982, 1.87, 15.613], [10.409, 9.514, 22.492], [1.62, 7.819, 17.52], [1.059, 7.762, 22.913], [1.053, 0.766, 22.914], [5.159, 2.515, 22.492], [5.254, 7.576, 18.29], [1.057, 4.262, 22.913], [5.196, 0.872, 18.502], [3.866, 7.765, 22.855], [9.189, 5.836, 18.826], [10.408, 2.515, 22.49], [7.017, 7.968, 17.391], [6.019, 9.4, 16.469], [6.363, 3.66, 16.298], [6.633, 9.513, 21.093], [9.156, 6.016, 20.904], [0.897, 1.416, 12.962], [4.229, 9.527, 18.788], [7.183, 0.942, 14.28], [3.041, 2.138, 10.836], [5.505, 10.328, 13.668], [4.768, 6.139, 14.086], [0.406, 9.543, 17.367], [4.331, 9.569, 15.436], [10.662, 2.546, 17.259], [6.785, 4.159, 13.387], [4.048, 5.909, 18.704], [6.828, 0.846, 17.556], [5.073, 4.288, 14.715], [3.914, 7.818, 14.433], [7.793, 4.755, 15.054], [10.226, 9.904, 11.768]]}, "run_times": ["melt and quench of 2 cells with the learned potential PET-MAD, 64 runs (160 atoms): 4,083 to 8,524 s each on 4 vCPUs (AMD EPYC).", "r²SCAN relaxation, 127 runs (160 atoms): 105 to 904 s each on 16 vCPUs (AMD EPYC, Intel Xeon).", "HSE06 single point, 4 runs (160 atoms): 442 to 1,433 s each on 16 vCPUs (AMD EPYC, Intel Xeon)."]}